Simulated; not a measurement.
{"material": "amorphous Al₆₂Mg₂₃Si₁₅ oxide", "family": "silicate glasses and oxynitrides", "design": {"base": "Al", "second": "Si", "second_percent": 15, "third": "Mg", "third_percent": 23, "fourth": null, "fourth_percent": 0, "nitrogen": 0}, "nominal_atomic_percent": {"Al": 25.2, "Mg": 9.35, "O": 59.35, "Si": 6.1}, "method": "One cell of this glass, which learned potentials quenched from the melt and DFT then relaxed. One cell's values scatter about the glass's. Springs kept the hot anions from pairing. So fast a quench leaves more disorder than a real glass has, and the composition may really crystallise or unmix. VASP then calculated the cells in r²SCAN+rVV10 at one k-point, without spin. A cell counts as relaxed if no force is over 0.15 eV/Å. A learned potential proposes how the ions follow a strain or a field, and directions in which it slides are pinned. That can leave one cell's modulus a fifth too high. The moduli are Voigt's averages, an upper bound. Neighbours are counted within 1.32 times the cation's usual distance to its three nearest anions, and their means are over the cations. The mean bond length averages each kind of bond's median. The formation energy is from the elements' crystals and molecules, whose runs had their own cutoff and k-meshes, with no correction. The electrons' responses are plain r²SCAN's. The spectrum is of independent electrons on a finer mesh, with the empty bands raised by HSE06's shift. Tauc's line is fitted where α is 30,000 to 200,000 per cm, and no gap is given where it ends well below the cells' lowest transitions. The index is at 633 nm, from ε∞ in a finite field, with that spectrum's dispersion.", "check_against_measurements": {"summary": "Against measurements on dense films and bulk glasses of oxides and oxynitrides, this method's mean error, and its root-mean-square error in a change, were: density 1% low and 5% (45 cases); Young's modulus 18% low and 21% (29 cases); index 1% high and 3% (34 cases); dielectric constant κ 3% low and 37% (76 cases); Tauc gap 13% low and 23% (31 cases, and 1 with no value). Over amorphous materials of all sorts, they were 1% high and 2% for 50 bond lengths, and 1% high and 13% for 53 coordination numbers. No formation energy or thermal conductivity was compared.", "properties": {"density": {"bar": "met", "least_change_taken_as_resolved": "12%"}, "Young's modulus": {"bar": "missed, with an error in a change of 21% (23% among films), against a bar of 11% and 64% for predicting no change", "least_change_taken_as_resolved": "26%"}, "refractive index": {"bar": "missed, with an error in a change of 4.1% among films, against a bar of 3.5% and 19% for predicting no change", "least_change_taken_as_resolved": "7%"}, "dielectric constant κ": {"bar": "missed, with an error in a change of 37% (45% among films), against a bar of 15% and 90% for predicting no change", "least_change_taken_as_resolved": "45%"}, "Tauc gap": {"bar": "missed, with an error in a change of 23%, against a bar of 9% and 39% for predicting no change", "least_change_taken_as_resolved": "26%"}, "mean bond length": {"bar": "missed, with an error in a change of 2.7% among films, against a bar of 2% and 22% for predicting no change", "least_change_taken_as_resolved": "4%"}, "mean coordination number": {"bar": "missed, with an error in a change of 13% (15% among films), against a bar of 10% and 69% for predicting no change", "least_change_taken_as_resolved": "17%"}}}, "atoms_in_the_cell": {"Al": 24, "Mg": 9, "O": 57, "Si": 6}, "density_g_per_cm3": 2.947, "mean_coordination": 4.59, "mean_bond_length_angstrom": 1.837, "formation_energy_ev_per_atom": -3.132, "failures": ["It gave no elastic constants. They came out unstable, which this method's noise can cause."], "structure_from_the_learned_potential": {"cubic_cell_side_angstrom": 10.327, "positions_angstrom": {"Al": [[3.306, 4.122, 3.543], [10.041, 2.493, 6.451], [0.781, 7.49, 8.064], [7.758, 4.41, 1.934], [6.755, 1.434, 6.81], [2.622, 6.774, 2.48], [1.867, 0.353, 6.255], [2.663, 8.708, 0.239], [5.092, 5.885, 1.203], [6.824, 3.967, 9.666], [4.923, 2.338, 8.571], [3.255, 1.162, 3.772], [0.587, 2.604, 3.318], [7.903, 2.704, 4.526], [9.357, 9.804, 6.489], [0.838, 7.792, 5.176], [3.765, 2.943, 6.266], [7.591, 7.171, 2.106], [5.247, 7.073, 6.057], [1.561, 3.424, 8.383], [3.723, 8.871, 5.106], [4.116, 9.763, 8.003], [8.444, 6.391, 9.41], [1.357, 5.887, 9.984]], "Mg": [[7.114, 0.525, 3.123], [1.452, 5.107, 5.457], [5.071, 8.686, 2.761], [0.472, 0.324, 1.803], [0.064, 6.011, 2.864], [6.499, 4.632, 6.951], [5.447, 2.495, 1.743], [8.726, 2.031, 8.936], [0.729, 0.163, 8.991]], "O": [[4.367, 6.343, 10.022], [1.584, 6.839, 3.904], [8.504, 3.407, 0.144], [2.512, 5.07, 8.739], [0.005, 8.976, 7.655], [1.584, 1.11, 3.292], [0.18, 0.779, 6.151], [7.433, 5.728, 3.224], [9.681, 2.686, 4.584], [4.168, 9.471, 9.826], [2.003, 9.171, 5.304], [3.298, 8.224, 1.822], [9.518, 6.045, 4.776], [9.579, 8.782, 4.986], [6.122, 4.344, 1.046], [4.484, 7.432, 4.488], [8.081, 6.047, 0.785], [0.148, 2.222, 1.574], [3.183, 2.702, 7.943], [6.602, 10.016, 9.739], [9.099, 0.187, 9.578], [2.012, 7.574, 9.354], [5.656, 0.209, 1.779], [4.047, 2.591, 3.077], [3.852, 5.43, 2.444], [4.244, 10.067, 3.967], [5.04, 4.108, 9.063], [7.302, 2.783, 2.801], [7.8, 10.085, 7.327], [4.772, 5.909, 7.308], [10.182, 6.326, 9.05], [6.925, 6.58, 5.792], [5.921, 7.328, 1.664], [8.01, 8.006, 9.027], [9.131, 0.065, 2.872], [7.25, 8.74, 3.399], [0.879, 3.787, 6.741], [9.566, 4.425, 2.132], [3.433, 4.355, 5.281], [7.069, 1.209, 5.0], [5.215, 0.733, 7.672], [5.502, 2.914, 6.666], [0.795, 4.099, 10.116], [8.373, 2.341, 6.953], [2.447, 10.224, 7.825], [6.765, 2.382, 8.894], [0.367, 2.078, 8.474], [4.521, 8.611, 6.713], [1.395, 6.241, 1.356], [4.73, 1.68, 10.302], [9.316, 7.714, 2.509], [1.541, 4.067, 3.536], [1.454, 9.921, 0.381], [7.53, 4.241, 5.289], [1.244, 6.802, 6.54], [7.481, 5.178, 8.581], [2.982, 1.528, 5.514]], "Si": [[7.938, 5.734, 4.81], [5.305, 0.169, 0.191], [8.872, 8.938, 3.477], [7.939, 9.584, 8.962], [4.126, 5.424, 8.736], [9.998, 3.547, 0.817]]}}, "structure_relaxed_by_dft": {"cubic_cell_side_angstrom": 10.313, "positions_angstrom": {"Al": [[3.31, 4.117, 3.535], [10.031, 2.501, 6.445], [0.788, 7.486, 8.049], [7.752, 4.402, 1.93], [6.74, 1.432, 6.816], [2.619, 6.764, 2.476], [1.853, 0.348, 6.238], [2.665, 8.697, 0.238], [5.085, 5.876, 1.201], [6.813, 3.953, 9.653], [4.909, 2.329, 8.562], [3.247, 1.154, 3.768], [0.585, 2.603, 3.307], [7.898, 2.698, 4.538], [9.335, 9.8, 6.481], [0.806, 7.765, 5.169], [3.754, 2.941, 6.258], [7.59, 7.161, 2.085], [5.233, 7.058, 6.043], [1.56, 3.422, 8.372], [3.696, 8.839, 5.092], [4.101, 9.741, 7.988], [8.439, 6.376, 9.392], [1.361, 5.881, 9.964]], "Mg": [[7.089, 0.54, 3.13], [1.472, 5.104, 5.449], [5.076, 8.665, 2.765], [0.467, 0.321, 1.798], [0.064, 6.003, 2.851], [6.5, 4.618, 6.943], [5.438, 2.491, 1.745], [8.714, 2.026, 8.917], [0.734, 0.171, 8.986]], "O": [[4.367, 6.336, 10.007], [1.581, 6.834, 3.895], [8.487, 3.392, 0.151], [2.511, 5.064, 8.724], [10.312, 8.965, 7.641], [1.577, 1.107, 3.289], [0.17, 0.787, 6.147], [7.442, 5.729, 3.213], [9.672, 2.689, 4.577], [4.16, 9.459, 9.809], [1.978, 9.151, 5.292], [3.301, 8.208, 1.815], [9.516, 6.067, 4.775], [9.55, 8.781, 4.98], [6.116, 4.339, 1.045], [4.473, 7.408, 4.473], [8.091, 6.026, 0.782], [0.166, 2.216, 1.562], [3.18, 2.7, 7.935], [6.606, 9.998, 9.763], [9.096, 0.185, 9.578], [2.013, 7.566, 9.339], [5.631, 0.213, 1.791], [4.041, 2.582, 3.076], [3.846, 5.422, 2.436], [4.227, 10.041, 3.963], [5.038, 4.096, 9.048], [7.286, 2.781, 2.806], [7.791, 10.089, 7.336], [4.776, 5.894, 7.294], [10.172, 6.321, 9.029], [6.916, 6.588, 5.779], [5.923, 7.316, 1.653], [7.99, 7.988, 9.009], [9.104, 0.083, 2.863], [7.226, 8.733, 3.399], [0.893, 3.781, 6.722], [9.558, 4.406, 2.139], [3.441, 4.355, 5.272], [7.063, 1.2, 5.007], [5.207, 0.722, 7.673], [5.49, 2.907, 6.656], [0.798, 4.097, 10.096], [8.357, 2.36, 6.933], [2.435, 10.209, 7.81], [6.759, 2.367, 8.876], [0.358, 2.082, 8.465], [4.495, 8.585, 6.702], [1.392, 6.233, 1.35], [4.721, 1.682, 10.293], [9.306, 7.721, 2.499], [1.545, 4.061, 3.531], [1.461, 9.912, 0.381], [7.527, 4.247, 5.278], [1.248, 6.788, 6.532], [7.481, 5.157, 8.567], [2.972, 1.527, 5.508]], "Si": [[7.934, 5.744, 4.803], [5.293, 0.166, 0.196], [8.846, 8.94, 3.472], [7.931, 9.568, 8.965], [4.125, 5.415, 8.719], [9.989, 3.539, 0.811]]}}, "run_times": ["melt and quench on the learned potential PET-MAD-S 1.6 (with VASP's single points, to correct its pressure), 6 runs (96 to 103 atoms): 4,538 to 5,145 s each on 4 vCPUs (AMD EPYC).", "r²SCAN+rVV10 relaxation in VASP, 6 runs (96 to 103 atoms): 236 to 518 s each on 16 vCPUs (AMD EPYC).", "r²SCAN response to a field in VASP, 4 runs (96 to 103 atoms): 493 to 792 s each on 16 vCPUs (AMD EPYC, Intel Xeon).", "r²SCAN+rVV10 force constants in VASP, 4 runs (96 to 103 atoms): 438 to 953 s each on 16 vCPUs (AMD EPYC).", "r²SCAN+rVV10 elastic constants in VASP, 5 runs (96 to 103 atoms): 640 to 912 s each on 16 vCPUs (AMD EPYC, Intel Xeon).", "HSE06 levels in VASP, 4 runs (96 to 103 atoms): 115 to 197 s each on 16 vCPUs (AMD EPYC).", "r²SCAN optical spectrum in VASP, 4 runs (96 to 103 atoms): 392 to 685 s each on 16 vCPUs (AMD EPYC).", "r²SCAN+rVV10 elastic constants in VASP, with no result: 782 s on 16 vCPUs (AMD EPYC)."]}